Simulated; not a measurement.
{"formula": "ZrW2", "space_group": "Fd-3m", "property": "core-level shift in X-ray photoemission", "of": {"line": "Zr 3d", "reference": "zirconium, in space group 194"}, "method": {"name": "r²SCAN without spin–orbit coupling, with a core electron lifted to the Fermi level on one atom in a supercell of 48 atoms, and the valence electrons relaxed (ΔSCF). Our own script subtracts the reference crystal's result", "program": "VASP 6.6.1", "known_error": "In our tests on 43 lines of metals it missed the measured shifts by 0.3 eV on average, and Pd's and Pt's in intermetallics were about 0.6 too high."}, "notes": ["A positive shift is a higher binding energy than the reference's. The initial-state part is from the level's depth in the ground state, and the screening part is positive where the hole is screened less well than in the reference. Satellites, vibrations and surfaces are left out.", "The level's depth is from the crystal's own cell, and the screening part from two runs of the supercell with the same settings, with the hole and without. There the hole's atom is a species of its own, and the others may have softer PAW files.", "The reference was calculated at its measured structure."], "caution": "The crystal's structure or ground state is in some doubt; see the notes after the results.", "structure": {"origin_choice": 2, "cell": {"a": 7.632}, "sites": [["Zr", "8a", 0.125, 0.125, 0.125], ["W", "16d", 0.5, 0.5, 0.5]], "relaxed_in": "r²SCAN", "starting_structure": "a measured one from the Crystallography Open Database"}, "values": {"binding_energy_from_the_fermi_level_eV": 178.75, "binding_energy_shift_eV": -0.05, "initial_state_part_eV": -0.34, "screening_part_eV": 0.29, "counted_from": "the Fermi level", "reference_counted_from": "the Fermi level"}, "ground_state": {"method": "r²SCAN", "program": "our DFT code", "energy_above_hull_meV_per_atom": 0, "magnetic_order": "none"}, "notes_on_the_results": {"notes": ["The remaining notes are on the crystal's structure and ground state.", "Learned potentials relaxed some other structures of this formula and put them higher, and DFT didn't calculate them, so one may still be lower."]}, "run_times": {"this_property": ["VASP, r²SCAN ground state with its core levels, 2 runs: 31 s (6 atoms, 9×9×9 k-mesh) and 45 s (2 atoms, 5,733 k-points) on 16 vCPUs (AMD EPYC).", "VASP, r²SCAN ΔSCF core-level binding energy from a ground state and a core-hole run, 2 runs: 9.2 min (36 atoms, 48 k-points) and 11 min (48 atoms, 3×3×3 k-mesh) on 16 vCPUs (AMD EPYC).", "Together these used 5.6 vCPU-hours.", "Its runs, timed or not, include those on its reference."]}}